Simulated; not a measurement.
{"formula": "LaZn", "space_group": "Pm-3m", "property": "phonon-limited electrical resistivity", "method": {"name": "An attempt at harmonic phonons and their coupling to the electrons by linear response in r²SCAN, without spin–orbit coupling", "program": "dft", "known_error": "In our tests, several metals that have been made had an imaginary phonon in PBEsol, and of the 48 that didn't, three had one in r²SCAN."}, "structure": {"cell": {"a": 3.753}, "sites": [["La", "1a", 0, 0, 0], ["Zn", "1b", 0.5, 0.5, 0.5]], "relaxed_in": "r²SCAN", "starting_structure": "a measured one from the Crystallography Open Database"}, "values": {"resistivity_300K_microohm_cm": null}, "ground_state": {"method": "r²SCAN", "program": "dft", "energy_above_hull_meV_per_atom": 0, "magnetic_order": "none"}, "notes_on_the_results": {"notes": ["No value is given. In r²SCAN it has an imaginary harmonic phonon, of 2.3i meV at q = (0.5, 0.5, 0) in the reciprocal axes of the cell that is given. The crystal may distort, or be held by its atoms' own motion, or the functional may be wrong. A mode this small can also come from too few k-points. Over the two modes of that frequency, Zn has 74% of the atoms' mean square displacement and La 26%. Of the mean square motion between Zn and its nearest neighbours (La), 4% is along the bonds and the rest across them. There were 3 runs, in which the phonons' mesh, the k-points and the Fermi surface's mesh stood for supercells of the following widths. At 16, 48 and 117 Å, some phonons came out imaginary between the calculated wavevectors. At 19, 38 and 135 Å, the same happened. At 21, 42 and 138 Å, a calculated phonon was imaginary, at 2.3i meV."]}, "run_times": {"this_property": ["r²SCAN single point (2 atoms, 256 k-points): 4 s on 4 vCPUs (Intel Xeon Platinum 8488C).", "r²SCAN relaxation, 2 runs (2 atoms, 3 steps): 4 s (13×13×13 k-mesh) and 12 s (4,000 k-points) on 4 vCPUs.", "r²SCAN DFPT electron–phonon coupling with its ground state, Boltzmann resistivity and Eliashberg equations, completed despite an imaginary phonon, 3 runs (2 atoms): from 3.1 min (10×10×10 k-mesh, 5×5×5 q-mesh, 36×36×36 fine k- and q-mesh) to 4.5 min (1,024 k-points, 128-point q-mesh, 35,152-point fine k- and q-mesh) on 16 vCPUs, summing to 11 min.", "Together these used 3.0 vCPU-hours."]}}